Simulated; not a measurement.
{"formula": "GeAs4Te7", "space_group": "P-3m1", "property": "vacancy", "of": {"defect": "Te vacancy", "site": ["Te", "1b", 0, 0, 0.5], "charge": 0}, "method": {"name": "r²SCAN+rVV10 supercell, relaxed in a fixed cell", "program": "dft", "known_error": "In 25 pure metals the vacancy's energy was 0.3 eV from the measured one on average and up to 1.1 eV off, and five vacancies other than O's in compounds with a gap were 0.2 to 1.1 eV too low; no alloy or metallic compound was checked, and of magnetic compounds only two oxides, whose O vacancies were 0.3 and 0.9 eV too high."}, "notes": ["It is in a supercell of 84 atoms that repeats every 10.8 Å.", "Only the neutral defect was calculated, though in a crystal with a gap a charged one may cost less.", "An element's sites are numbered in the order in which the structure lists them.", "The values leave out spin–orbit coupling.", "The remaining notes are on the crystal's structure and ground state.", "The ground state's two gaps alone don't show whether spin–orbit coupling has inverted the bands.", "With spin–orbit coupling a gap in r²SCAN+rVV10 is usually too narrow, unless the bands are inverted, so it needn't be nearer the real one than the gap without."], "caution": "Some of these results are doubtful; see the notes after them.", "structure": {"cell": {"a": 4.076, "c": 23.176}, "sites": [["Ge", "1a", 0, 0, 0], ["As", "2d", "1/3", "2/3", 0.1556], ["As", "2d", "1/3", "2/3", 0.421], ["Te", "1b", 0, 0, 0.5], ["Te", "2c", 0, 0, 0.223], ["Te", "2d", "1/3", "2/3", 0.6472], ["Te", "2d", "1/3", "2/3", 0.9247]], "relaxed_in": "r²SCAN+rVV10", "starting_structure": "a calculated one from the Materials Project"}, "values": {"formation_energy_with_its_atom_put_in_its_element_eV": 1.01, "element_as": "trigonal Te (space group P3_121)", "change_of_net_moment_muB": 0.0}, "ground_state": {"method": "r²SCAN+rVV10", "program": "dft", "energy_above_hull_meV_per_atom": 21, "magnetic_order": "none"}, "notes_on_the_results": {"notes": ["Of the sites that DFT relaxed, the cheapest is Te1. With no atom moved, it would take 2.00 eV in a run without spin, and perhaps far less with spin.", "Relaxing moves the nearest atoms: 6 As by between 0.62 Å inwards and 0.36 Å outwards. The distances that shorten by 0.4 Å or more, to under 3.6 Å, are 1 As–As from 4.08 to 2.59 Å and 1 As–As from 4.08 to 3.49 Å.", "The crystal's gap in r²SCAN+rVV10 is 0.32 eV, and the vacancy leaves no level deep in it, and no free electrons or holes.", "The vacancy is set against the supercell relaxed without it, which lies 0.10 eV under the undistorted crystal. A learned potential (PET-OMat) gave DFT its first guesses. It also pushed the atoms around this vacancy to look for other minima, and the lowest that it reached in that way led DFT to the form that counts. Such a search can miss a still lower one. Six further starting structures for DFT, on three of the sites, had a new bond or two between the vacancy's As neighbours. Those gave no clearly lower form. Also relaxed: Te3 from a starting structure with bonded As atoms, 0.02 eV higher (its largest move is As's 0.89 Å and its shortest new contact is As–As at 2.61 Å); Te1 from a starting structure with bonded As atoms, 0.04 eV higher (its largest move is As's 0.97 Å and its shortest new contact is As–As at 2.60 Å); Te3 from its first guess, 0.05 eV higher (its largest move is As's 0.45 Å); Te2, 0.20 eV higher; Te4, 0.36 eV higher; Te1 from its first guess, 0.64 eV higher.", "The crystal lies above a mixture that has elemental Te, so Te's chemical potential in it may be above the element's, which would raise the energy by as much.", "The remaining notes are on the crystal's structure and ground state.", "In r²SCAN+rVV10, a gap as narrow as this crystal's is often half the real one, or less."]}, "run_times": {"this_property": ["The learned potential PET-OMat, relaxations of a supercell with a vacancy (83 atoms, 4 defect positions): 73 s on 16 vCPUs (AMD EPYC).", "r²SCAN+rVV10 relaxation in a fixed cell, 17 runs (9 k-points): from 2.3 min (83 atoms, 9 steps) to 14 min (83 atoms, 20 steps) on 16 vCPUs, summing to 1.9 h.", "r²SCAN+rVV10 single point, 42 runs: from 28 s (12 atoms, 168 k-points) to 5.9 min (83 atoms, 9 k-points, spin-polarised) on 16 vCPUs, summing to 1.9 h.", "r²SCAN+rVV10 single point (12 atoms, 63 k-points): 17 s on 4 vCPUs (AMD EPYC).", "Together these used 61 vCPU-hours.", "Its runs, timed or not, include those on the perfect crystal, but not any shared ones behind its element's energy."]}}